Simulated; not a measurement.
{"material": "ScB₂ on diamond(110)", "family": "contacts to diamond", "design": {"semiconductor": "diamond", "face": "(110)", "contact": "ScB2", "termination": null}, "name": "ScB₂ on diamond(110)", "semiconductor": "diamond", "semiconductor_face": "(110)", "contact": "ScB2", "contact_structure": "relaxed from COD 1510831", "contact_space_group": "P6/mmm", "spin": "none, so any magnetic order is left out", "terminating_element": null, "segregated_element": null, "method": "Periodic cells of alternating semiconductor and contact, each with two interfaces and its own orientation of the contact, which takes the strain. The learned potential PET-MAD chose each cell's endings and arrangement. Our DFT code then relaxed all but the semiconductor's middle in r²SCAN (PAW, 480 eV). A barrier joins r²SCAN's Fermi level to the bulk's HSE06 band edges through the electrostatic potential in that middle, with spin–orbit coupling in the valence edge. It and the interface energy are means of the cell's two interfaces. The interface energy is against the bulk semiconductor and the strained contact, whose strain energy is the learned potential's, at the chemical potentials given, which are in the middle of any range that is left free, and against the pure element for any added atoms. That with no reservoir has each cell at the potentials that favour it least, of those that the two crystals allow. A relaxation has settled once its forces are under 0.12 eV/Å and the next step promises under 0.03 eV, or once they are under 0.35 eV/Å and two steps have gained under 0.03 eV.", "check_against_measurements": {"summary": "This method failed its comparison with measurements on such contacts. Against published hole barriers of 38 contacts on bare or terminated diamond, it was 0.62 eV off (root mean square), and 0.31 eV too high on average. The difference between two contacts or terminations was 0.66 eV off, which ties with the 0.67 eV of predicting none. Compounds and interface energies are unchecked. That comparison came before terminated faces were made to keep their order, and a rerun of most of those cases was no better. The calculated gap is 5.30 eV, against a measured 5.47 (as quoted by Baumann and Nemanich, Journal of Applied Physics 83, 2072, 1998). So these values are this method's, and aren't known to be a real contact's.", "properties": {}}, "notes": ["every interface is clean and at 0 K; the search lets the outer 3 to 4 Å of each crystal mix, which for a reactive metal can take up most or all of the contact, as that may be only 11 Å thick", "the search is short and can miss the lowest arrangement, and the barriers have no image lowering or band bending", "the k-mesh is shifted to leave out the zone's centre, so states at a band's very edge aren't sampled; a negative barrier means that the Fermi level lies in the band, and its size is rough", "VASP supplied the band edges' small steps from the k-mesh to the true extrema, and the spin–orbit shift"], "electron_barrier_eV": 4.06, "hole_barrier_eV": 1.24, "hse06_band_gap_eV": 5.3, "interface_energy_J_per_m2": 4.33, "interface_energy_with_no_reservoir_J_per_m2": 4.33, "values_are": "means over the cells", "cells_without_a_result": 0, "barrier_standard_error_eV": 0.1, "barrier_standard_error_is": "from the 0.14 eV by which such a contact's cells usually scatter", "chemical_potentials_against_the_elements_eV": {"C": 0.0, "Sc": -1.37, "B": -0.69}, "cells": [{"contact_face": "(10-11)", "contact_strains_percent": [-1.9, -2.1], "area_angstrom2": 53.8, "formula": "C158B48Sc24", "electron_barrier_eV": 4.07, "hole_barrier_eV": 1.23, "interface_energy_J_per_m2": 4.78, "k_mesh": [4, 4, 1], "largest_force_eV_per_angstrom": 0.175, "relaxation_settled": true, "thickest_mixed_layer_angstrom": 0.0, "contact_atoms": 72, "contact_atoms_over_3.6_angstrom_from_the_semiconductors": 44, "structure_from_the_learned_potential": {"lattice_angstrom": [[5.035, 3.561, 0.0], [-5.035, 7.121, 0.0], [2.645, -0.255, 29.922]], "species": ["B", "B", "B", "B", "Sc", "Sc", "Sc", "Sc", "B", "B", "B", "B", "B", "B", "B", "B", "Sc", "Sc", "Sc", "Sc", "B", "B", "B", "C", "B", "C", "C", "C", "C", "C", "C", "C", "C", "C", "C", "C", "C", "C", "C", "C", "C", "C", "C", "C", "C", "C", "C", "C", "C", "C", "C", "C", "C", "C", "C", "C", "C", "C", "C", "C", "C", "C", "C", "C", "C", "C", "C", "C", "C", "C", "C", "C", "C", "C", "C", "C", "C", "C", "C", "C", "C", "C", "C", "C", "C", "C", "C", "C", "C", "C", "C", "C", "C", "C", "C", "C", "C", "C", "C", "C", "C", "C", "C", "C", "C", "C", "C", "C", "C", "C", "C", "C", "C", "C", "C", "C", "C", "C", "C", "C", "C", "C", "C", "C", "C", "C", "C", "C", "C", "C", "C", "C", "C", "C", "C", "C", "C", "C", "C", "C", "C", "C", "C", "C", "C", "C", "C", "C", "C", "C", "C", "C", "C", "C", "C", "C", "C", "C", "C", "C", "C", "C", "C", "C", "C", "C", "C", "C", "C", "C", "C", "C", "C", "C", "C", "C", "C", "C", "C", "C", "C", "B", "C", "B", "B", "B", "Sc", "Sc", "Sc", "Sc", "B", "B", "B", "B", "B", "B", "B", "B", "Sc", "Sc", "Sc", "Sc", "B", "B", "B", "B", "B", "B", "B", "B", "Sc", "Sc", "Sc", "Sc", "B", "B", "B", "B", "B", "B", "B", "B", "Sc", "Sc", "Sc", "Sc", "B", "B", "B", "B"], "cartesian_positions_angstrom": [[-0.742, 7.72, -11.464], [0.506, 3.274, -11.462], [-3.262, 5.948, -11.456], [3.025, 5.06, -11.458], [2.87, 2.598, -11.124], [0.357, 0.827, -11.075], [-0.883, 5.289, -11.068], [1.609, 7.043, -11.027], [0.192, 9.034, -10.763], [-1.05, 2.81, -10.749], [1.458, 4.595, -10.724], [-2.307, 7.296, -10.711], [-0.502, 9.897, -9.487], [-1.659, 3.727, -9.428], [-2.842, 8.242, -9.342], [0.817, 5.454, -9.239], [-3.085, 5.79, -8.944], [3.099, 4.799, -8.898], [0.733, 3.075, -8.883], [-0.487, 7.465, -8.722], [-0.807, 4.893, -8.571], [-1.822, 9.37, -8.557], [2.022, 6.817, -8.496], [1.223, 0.904, -8.191], [-4.982, 7.101, -8.168], [-1.212, 5.423, -7.029], [2.465, 6.172, -7.001], [2.523, 2.664, -6.97], [1.28, 1.777, -6.939], [-1.253, 8.939, -6.931], [-1.234, 1.807, -6.87], [-0.004, 9.781, -6.862], [-0.011, 2.624, -6.853], [0.024, 6.232, -6.849], [1.229, 5.38, -6.84], [-2.514, 6.176, -6.833], [-3.758, 5.371, -6.835], [-1.25, 4.421, -5.708], [-2.512, 3.563, -5.702], [2.514, 3.575, -5.704], [1.245, 4.425, -5.683], [-1.267, 7.999, -5.686], [0.001, 3.554, -5.673], [1.267, 7.989, -5.666], [-2.509, 7.124, -5.665], [3.763, 4.457, -5.66], [0.002, 7.134, -5.647], [-3.769, 7.995, -5.657], [-5.04, 7.138, -5.635], [-1.266, 5.335, -4.425], [2.516, 2.664, -4.42], [2.516, 6.227, -4.411], [1.262, 1.775, -4.413], [-1.259, 8.906, -4.415], [1.256, 5.34, -4.403], [-3.777, 5.334, -4.406], [-0.004, 6.228, -4.397], [0.002, 2.664, -4.399], [3.773, 5.346, -4.394], [-2.523, 6.225, -4.398], [0.001, 9.797, -4.394], [-2.518, 7.121, -3.147], [1.259, 8.011, -3.147], [2.518, 3.561, -3.147], [-3.777, 8.011, -3.147], [0.0, 3.561, -3.147], [3.777, 4.451, -3.147], [0.0, 7.121, -3.147], [-1.259, 4.451, -3.147], [0.0, 0.0, -3.147], [-1.259, 8.011, -3.147], [-2.518, 3.561, -3.147], [1.259, 4.451, -3.147], [-1.259, 8.902, -1.888], [-2.518, 6.231, -1.888], [3.777, 5.341, -1.888], [2.518, 2.67, -1.888], [1.259, 5.341, -1.888], [0.0, 2.67, -1.888], [-3.777, 5.341, -1.888], [0.0, 6.231, -1.888], [1.259, 1.78, -1.888], [0.0, 9.792, -1.888], [-1.259, 5.341, -1.888], [2.518, 6.231, -1.888], [0.0, 0.0, -0.629], [-1.259, 8.011, -0.629], [0.0, 3.561, -0.629], [3.777, 4.451, -0.629], [-2.518, 3.561, -0.629], [1.259, 4.451, -0.629], [-2.518, 7.121, -0.629], [1.259, 8.011, -0.629], [2.518, 3.561, -0.629], [1.259, 0.89, -0.629], [0.0, 7.121, -0.629], [-1.259, 4.451, -0.629], [1.259, 1.78, 0.629], [0.0, 9.792, 0.629], [1.259, 5.341, 0.629], [0.0, 2.67, 0.629], [-1.259, 5.341, 0.629], [2.518, 6.231, 0.629], [-1.259, 8.902, 0.629], [-2.518, 6.231, 0.629], [-1.259, 1.78, 0.629], [2.518, 2.67, 0.629], [-3.777, 5.341, 0.629], [0.0, 6.231, 0.629], [2.518, 3.561, 1.888], [1.259, 0.89, 1.888], [-2.518, 3.561, 1.888], [1.259, 4.451, 1.888], [0.0, 7.121, 1.888], [-1.259, 4.451, 1.888], [0.0, 0.0, 1.888], [-1.259, 8.011, 1.888], [0.0, 3.561, 1.888], [3.777, 4.451, 1.888], [-2.518, 7.121, 1.888], [1.259, 8.011, 1.888], [-1.259, 1.78, 3.147], [2.518, 2.67, 3.147], [-1.259, 5.341, 3.147], [2.518, 6.231, 3.147], [-3.777, 5.341, 3.147], [0.0, 6.231, 3.147], [1.259, 1.78, 3.147], [0.0, 9.792, 3.147], [1.259, 5.341, 3.147], [0.0, 2.67, 3.147], [-1.259, 8.902, 3.147], [-2.518, 6.231, 3.147], [2.514, 3.565, 4.397], [3.778, 4.453, 4.398], [-2.521, 7.121, 4.401], [-1.263, 4.445, 4.403], [-1.262, 8.016, 4.404], [1.253, 4.449, 4.408], [0.0, -0.005, 4.413], [-3.783, 8.012, 4.402], [-0.005, 7.122, 4.402], [2.511, 7.12, 4.411], [-0.004, 3.559, 4.416], [1.254, 8.009, 4.418], [2.51, 2.678, 5.65], [-1.257, 1.778, 5.654], [-1.253, 5.336, 5.654], [-2.515, 6.23, 5.663], [-1.262, 8.903, 5.668], [0.005, 6.229, 5.651], [1.254, 1.783, 5.654], [2.521, 6.228, 5.667], [0.004, 9.787, 5.684], [1.263, 5.342, 5.677], [0.0, 2.673, 5.686], [1.261, 8.904, 5.689], [-2.515, 7.132, 6.904], [3.784, 4.443, 6.902], [-1.252, 7.997, 6.908], [1.263, 0.895, 6.924], [2.52, 3.576, 6.918], [0.008, 7.118, 6.925], [-1.259, 4.448, 6.943], [0.013, 0.018, 6.952], [-2.508, 3.584, 6.955], [1.26, 4.436, 6.954], [1.257, 7.99, 6.966], [-0.002, 3.576, 6.972], [2.548, 6.162, 8.084], [-0.004, 6.174, 8.105], [2.513, 2.656, 8.098], [3.754, 5.333, 8.107], [-1.246, 5.402, 8.11], [1.277, 1.818, 8.119], [-1.258, 8.912, 8.15], [-2.531, 6.238, 8.176], [-0.007, 9.761, 8.197], [-3.778, 5.362, 8.218], [1.298, 5.388, 8.254], [-0.052, 2.6, 8.288], [-2.601, 7.277, 9.406], [-1.425, 8.189, 9.457], [1.655, 4.863, 9.789], [-0.551, 3.207, 9.798], [0.554, 9.482, 9.843], [4.191, 4.192, 9.989], [0.501, 6.911, 10.12], [-2.104, 5.044, 10.148], [1.739, 2.345, 10.211], [2.829, 6.208, 10.455], [-0.858, 8.897, 10.66], [0.28, 4.394, 10.673], [-3.543, 7.01, 10.722], [2.188, 7.077, 11.96], [-0.344, 5.3, 11.996], [0.908, 0.824, 12.01], [3.458, 2.617, 12.012], [2.046, 4.631, 12.274], [-0.503, 2.822, 12.318], [-1.752, 7.28, 12.356], [0.766, 9.062, 12.368], [0.618, 6.607, 12.702], [-1.898, 4.828, 12.715], [1.872, 2.163, 12.722], [4.386, 3.946, 12.729], [-2.527, 5.714, 14.151], [-0.006, 7.494, 14.149], [1.247, 3.054, 14.14], [3.76, 4.83, 14.145], [-1.425, 9.5, 14.516], [-3.944, 7.722, 14.519], [2.355, 6.824, 14.501], [-0.162, 5.046, 14.51], [-1.578, 7.044, 14.868], [0.938, 8.825, 14.875], [2.193, 4.378, 14.86], [-0.323, 2.6, 14.864], [-2.202, 7.925, 16.315], [0.317, 9.704, 16.305], [1.576, 5.253, 16.312], [-0.941, 3.476, 16.32], [3.937, 4.589, 16.669], [1.418, 2.807, 16.664], [-2.353, 5.474, 16.66], [0.164, 7.254, 16.669], [-1.256, 9.254, 17.028], [-3.772, 7.476, 17.032], [2.526, 6.58, 17.036], [0.009, 4.802, 17.04]]}, "structure_relaxed_in_r2scan": {"lattice_angstrom": [[5.035, 3.561, 0.0], [-5.035, 7.121, 0.0], [2.711, -0.25, 29.924]], "species": ["B", "B", "B", "B", "Sc", "Sc", "Sc", "Sc", "B", "B", "B", "B", "B", "B", "B", "B", "Sc", "Sc", "Sc", "Sc", "B", "B", "B", "C", "B", "C", "C", "C", "C", "C", "C", "C", "C", "C", "C", "C", "C", "C", "C", "C", "C", "C", "C", "C", "C", "C", "C", "C", "C", "C", "C", "C", "C", "C", "C", "C", "C", "C", "C", "C", "C", "C", "C", "C", "C", "C", "C", "C", "C", "C", "C", "C", "C", "C", "C", "C", "C", "C", "C", "C", "C", "C", "C", "C", "C", "C", "C", "C", "C", "C", "C", "C", "C", "C", "C", "C", "C", "C", "C", "C", "C", "C", "C", "C", "C", "C", "C", "C", "C", "C", "C", "C", "C", "C", "C", "C", "C", "C", "C", "C", "C", "C", "C", "C", "C", "C", "C", "C", "C", "C", "C", "C", "C", "C", "C", "C", "C", "C", "C", "C", "C", "C", "C", "C", "C", "C", "C", "C", "C", "C", "C", "C", "C", "C", "C", "C", "C", "C", "C", "C", "C", "C", "C", "C", "C", "C", "C", "C", "C", "C", "C", "C", "C", "C", "C", "C", "C", "C", "C", "C", "C", "B", "C", "B", "B", "B", "Sc", "Sc", "Sc", "Sc", "B", "B", "B", "B", "B", "B", "B", "B", "Sc", "Sc", "Sc", "Sc", "B", "B", "B", "B", "B", "B", "B", "B", "Sc", "Sc", "Sc", "Sc", "B", "B", "B", "B", "B", "B", "B", "B", "Sc", "Sc", "Sc", "Sc", "B", "B", "B", "B"], "cartesian_positions_angstrom": [[-0.818, 7.748, -11.455], [0.431, 3.3, -11.458], [-3.338, 5.968, -11.463], [2.959, 5.075, -11.453], [2.798, 2.635, -11.123], [0.285, 0.854, -11.072], [-0.955, 5.312, -11.059], [1.545, 7.06, -11.028], [0.108, 9.075, -10.771], [-1.121, 2.838, -10.744], [1.376, 4.631, -10.715], [-2.385, 7.31, -10.732], [-0.58, 9.962, -9.466], [-1.741, 3.771, -9.409], [-2.902, 8.286, -9.354], [0.749, 5.491, -9.225], [-3.196, 5.853, -8.972], [3.033, 4.834, -8.919], [0.658, 3.07, -8.853], [-0.64, 7.469, -8.699], [-0.872, 4.942, -8.591], [-1.911, 9.436, -8.594], [1.935, 6.86, -8.457], [1.207, 0.919, -8.177], [-5.022, 7.168, -8.14], [-1.223, 5.426, -7.015], [2.453, 6.175, -6.996], [2.525, 2.658, -6.947], [1.27, 1.793, -6.928], [-1.262, 8.938, -6.925], [-1.222, 1.809, -6.876], [-0.013, 9.786, -6.867], [-0.019, 2.651, -6.828], [0.018, 6.224, -6.843], [1.226, 5.359, -6.829], [-2.521, 6.19, -6.853], [-3.782, 5.374, -6.836], [-1.258, 4.435, -5.704], [-2.522, 3.569, -5.7], [2.52, 3.575, -5.7], [1.252, 4.424, -5.666], [-1.267, 8.003, -5.681], [-0.005, 3.57, -5.664], [1.255, 8.001, -5.671], [-2.515, 7.127, -5.674], [3.777, 4.442, -5.671], [-0.001, 7.129, -5.654], [-3.774, 8.001, -5.65], [-5.03, 7.132, -5.632], [-1.26, 5.342, -4.427], [2.519, 2.671, -4.418], [2.517, 6.23, -4.42], [1.261, 1.786, -4.41], [-1.261, 8.904, -4.413], [1.257, 5.343, -4.402], [-3.771, 5.343, -4.398], [-0.0, 6.232, -4.399], [-0.006, 2.668, -4.396], [3.772, 5.344, -4.405], [-2.516, 6.23, -4.4], [0.0, 9.792, -4.394], [-2.518, 7.121, -3.147], [1.259, 8.011, -3.147], [2.518, 3.561, -3.147], [-3.777, 8.011, -3.147], [0.0, 3.561, -3.147], [3.777, 4.451, -3.147], [0.0, 7.121, -3.147], [-1.259, 4.451, -3.147], [0.0, 0.0, -3.147], [-1.259, 8.011, -3.147], [-2.518, 3.561, -3.147], [1.259, 4.451, -3.147], [-1.259, 8.902, -1.888], [-2.518, 6.231, -1.888], [3.777, 5.341, -1.888], [2.518, 2.67, -1.888], [1.259, 5.341, -1.888], [0.0, 2.67, -1.888], [-3.777, 5.341, -1.888], [0.0, 6.231, -1.888], [1.259, 1.78, -1.888], [0.0, 9.792, -1.888], [-1.259, 5.341, -1.888], [2.518, 6.231, -1.888], [0.0, 0.0, -0.629], [-1.259, 8.011, -0.629], [0.0, 3.561, -0.629], [3.777, 4.451, -0.629], [-2.518, 3.561, -0.629], [1.259, 4.451, -0.629], [-2.518, 7.121, -0.629], [1.259, 8.011, -0.629], [2.518, 3.561, -0.629], [1.259, 0.89, -0.629], [0.0, 7.121, -0.629], [-1.259, 4.451, -0.629], [1.259, 1.78, 0.629], [0.0, 9.792, 0.629], [1.259, 5.341, 0.629], [0.0, 2.67, 0.629], [-1.259, 5.341, 0.629], [2.518, 6.231, 0.629], [-1.259, 8.902, 0.629], [-2.518, 6.231, 0.629], [-1.259, 1.78, 0.629], [2.518, 2.67, 0.629], [-3.777, 5.341, 0.629], [0.0, 6.231, 0.629], [2.518, 3.561, 1.888], [1.259, 0.89, 1.888], [-2.518, 3.561, 1.888], [1.259, 4.451, 1.888], [0.0, 7.121, 1.888], [-1.259, 4.451, 1.888], [0.0, 0.0, 1.888], [-1.259, 8.011, 1.888], [0.0, 3.561, 1.888], [3.777, 4.451, 1.888], [-2.518, 7.121, 1.888], [1.259, 8.011, 1.888], [-1.259, 1.78, 3.147], [2.518, 2.67, 3.147], [-1.259, 5.341, 3.147], [2.518, 6.231, 3.147], [-3.777, 5.341, 3.147], [0.0, 6.231, 3.147], [1.259, 1.78, 3.147], [0.0, 9.792, 3.147], [1.259, 5.341, 3.147], [0.0, 2.67, 3.147], [-1.259, 8.902, 3.147], [-2.518, 6.231, 3.147], [2.517, 3.563, 4.405], [3.778, 4.454, 4.399], [-2.519, 7.123, 4.402], [-1.26, 4.448, 4.406], [-1.258, 8.014, 4.403], [1.258, 4.45, 4.412], [-0.0, 0.0, 4.409], [-3.78, 8.012, 4.404], [0.001, 7.124, 4.403], [2.514, 7.122, 4.406], [-0.0, 3.563, 4.415], [1.259, 8.011, 4.412], [2.509, 2.671, 5.654], [-1.26, 1.78, 5.654], [-1.255, 5.342, 5.658], [-2.519, 6.23, 5.664], [-1.259, 8.906, 5.658], [0.0, 6.228, 5.657], [1.255, 1.784, 5.658], [2.516, 6.225, 5.66], [0.003, 9.792, 5.675], [1.256, 5.343, 5.681], [-0.001, 2.668, 5.687], [1.258, 8.905, 5.678], [-2.519, 7.136, 6.904], [3.772, 4.442, 6.904], [-1.258, 8.009, 6.9], [1.258, 0.893, 6.925], [2.513, 3.572, 6.925], [0.001, 7.133, 6.926], [-1.259, 4.432, 6.938], [0.006, 0.015, 6.946], [-2.516, 3.583, 6.932], [1.254, 4.437, 6.954], [1.255, 7.996, 6.956], [-0.003, 3.572, 6.968], [2.544, 6.186, 8.069], [-0.023, 6.176, 8.086], [2.522, 2.664, 8.104], [3.755, 5.339, 8.1], [-1.247, 5.389, 8.088], [1.277, 1.805, 8.128], [-1.249, 8.918, 8.13], [-2.522, 6.227, 8.162], [0.006, 9.765, 8.191], [-3.778, 5.363, 8.199], [1.3, 5.401, 8.252], [-0.045, 2.585, 8.289], [-2.553, 7.259, 9.411], [-1.408, 8.184, 9.423], [1.725, 4.828, 9.773], [-0.515, 3.178, 9.817], [0.584, 9.431, 9.85], [4.278, 4.175, 9.968], [0.546, 6.848, 10.124], [-2.069, 5.032, 10.137], [1.786, 2.295, 10.239], [2.872, 6.177, 10.462], [-0.817, 8.873, 10.641], [0.324, 4.361, 10.662], [-3.516, 6.986, 10.709], [2.228, 7.043, 11.956], [-0.317, 5.285, 11.99], [0.94, 0.807, 12.025], [3.485, 2.596, 12.021], [2.066, 4.614, 12.276], [-0.478, 2.813, 12.321], [-1.725, 7.257, 12.334], [0.792, 9.041, 12.368], [0.64, 6.603, 12.694], [-1.873, 4.818, 12.705], [1.903, 2.146, 12.734], [4.413, 3.928, 12.722], [-2.508, 5.711, 14.152], [0.013, 7.493, 14.144], [1.27, 3.043, 14.152], [3.78, 4.823, 14.151], [-1.411, 9.499, 14.522], [-3.929, 7.721, 14.523], [2.375, 6.823, 14.494], [-0.148, 5.043, 14.498], [-1.56, 7.042, 14.867], [0.952, 8.828, 14.86], [2.205, 4.386, 14.858], [-0.311, 2.603, 14.861], [-2.196, 7.939, 16.315], [0.326, 9.714, 16.323], [1.583, 5.264, 16.32], [-0.936, 3.489, 16.325], [3.937, 4.605, 16.681], [1.42, 2.822, 16.676], [-2.352, 5.488, 16.656], [0.164, 7.268, 16.667], [-1.258, 9.28, 17.029], [-3.771, 7.493, 17.03], [2.526, 6.602, 17.035], [0.008, 4.824, 17.034]]}}, {"contact_face": "(10-10)", "contact_strains_percent": [3.2, -5.9], "area_angstrom2": 53.8, "formula": "C166B50Sc25", "electron_barrier_eV": 4.04, "hole_barrier_eV": 1.25, "interface_energy_J_per_m2": 3.88, "k_mesh": [4, 4, 1], "largest_force_eV_per_angstrom": 0.234, "relaxation_settled": true, "thickest_mixed_layer_angstrom": 0.1, "contact_atoms": 75, "contact_atoms_over_3.6_angstrom_from_the_semiconductors": 45, "structure_from_the_learned_potential": {"lattice_angstrom": [[0.0, 7.121, 0.0], [-7.553, 0.0, 0.0], [2.258, -2.498, 31.29]], "species": ["B", "B", "B", "B", "B", "B", "B", "B", "B", "B", "Sc", "Sc", "Sc", "Sc", "Sc", "B", "B", "B", "B", "C", "B", "C", "C", "C", "C", "C", "C", "C", "C", "C", "C", "C", "C", "C", "C", "C", "C", "C", "C", "C", "C", "C", "C", "C", "C", "C", "C", "C", "C", "C", "C", "C", "C", "C", "C", "C", "C", "C", "C", "C", "C", "C", "C", "C", "C", "C", "C", "C", "C", "C", "C", "C", "C", "C", "C", "C", "C", "C", "C", "C", "C", "C", "C", "C", "C", "C", "C", "C", "C", "C", "C", "C", "C", "C", "C", "C", "C", "C", "C", "C", "C", "C", "C", "C", "C", "C", "C", "C", "C", "C", "C", "C", "C", "C", "C", "C", "C", "C", "C", "C", "C", "C", "C", "C", "C", "C", "C", "C", "C", "C", "C", "C", "C", "C", "C", "C", "C", "C", "C", "C", "C", "C", "C", "C", "C", "C", "C", "C", "C", "C", "C", "C", "C", "C", "C", "C", "C", "C", "C", "C", "C", "C", "C", "C", "C", "C", "C", "C", "C", "C", "C", "C", "C", "C", "C", "C", "C", "C", "C", "C", "C", "C", "C", "C", "C", "B", "C", "B", "B", "B", "B", "Sc", "Sc", "Sc", "Sc", "Sc", "B", "B", "B", "B", "B", "B", "B", "B", "B", "B", "Sc", "Sc", "Sc", "Sc", "Sc", "B", "B", "B", "B", "B", "B", "B", "B", "B", "B", "Sc", "Sc", "Sc", "Sc", "Sc", "B", "B", "B", "B", "B", "B", "B", "B", "B", "B", "Sc", "Sc", "Sc", "Sc", "Sc"], "cartesian_positions_angstrom": [[-5.921, 6.677, -13.284], [-1.459, 5.269, -13.269], [-2.955, 0.957, -13.264], [-7.47, 2.417, -13.254], [-4.442, 3.833, -13.238], [-2.206, 6.679, -12.428], [-3.741, 2.418, -12.352], [-5.161, 5.274, -12.343], [-0.673, 3.828, -12.326], [-6.703, 0.949, -12.314], [-7.452, 5.944, -11.556], [-1.466, 1.707, -11.469], [-6.015, 3.135, -11.404], [-2.872, 4.556, -11.377], [-4.395, 0.274, -11.379], [-3.792, 2.498, -10.643], [-6.769, 0.777, -10.618], [-5.109, 5.273, -10.606], [-0.61, 3.922, -10.599], [-1.127, 5.268, -9.584], [-2.473, 6.126, -9.525], [-3.859, 5.354, -9.482], [-6.354, 1.789, -9.464], [-0.097, 2.748, -9.445], [-7.445, 6.268, -9.423], [-2.574, 2.617, -9.422], [-5.013, 2.597, -9.406], [-6.228, 5.382, -9.389], [-1.293, 1.8, -9.363], [-5.021, 6.27, -9.351], [-3.801, 1.712, -9.318], [-2.486, 7.102, -8.211], [-2.53, 3.592, -8.218], [-3.793, 4.44, -8.205], [-1.237, 4.454, -8.197], [-5.044, 3.548, -8.193], [-6.288, 4.436, -8.187], [-1.255, 0.884, -8.185], [-7.543, 0.005, -8.175], [0.002, 3.578, -8.163], [-3.755, 0.835, -8.16], [-5.043, 0.034, -8.159], [-6.315, 0.918, -8.163], [-2.516, 6.215, -6.937], [-3.781, 5.334, -6.933], [-2.511, 2.675, -6.936], [-1.26, 5.343, -6.934], [-5.027, 2.664, -6.913], [-3.762, 1.773, -6.919], [0.004, 6.224, -6.921], [-0.001, 2.674, -6.911], [-1.257, 1.772, -6.91], [-6.284, 5.336, -6.916], [-5.036, 6.234, -6.909], [-6.296, 1.786, -6.913], [-2.511, 3.558, -5.67], [-3.774, 4.446, -5.665], [-1.252, 4.45, -5.668], [-2.506, 7.114, -5.669], [-6.294, 4.447, -5.659], [-7.552, 3.556, -5.652], [-5.034, 3.56, -5.659], [-1.25, 0.89, -5.655], [-5.031, 0.0, -5.653], [0.006, 7.116, -5.663], [-3.765, 0.886, -5.666], [-6.292, 0.89, -5.653], [-3.776, 5.338, -4.406], [-1.261, 5.343, -4.407], [-6.292, 5.342, -4.406], [-0.001, 2.663, -4.397], [-2.52, 6.228, -4.406], [-5.028, 2.668, -4.404], [-5.032, 6.228, -4.4], [-1.264, 1.78, -4.4], [-2.522, 2.669, -4.406], [-3.774, 1.771, -4.407], [0.0, 6.228, -4.406], [-6.289, 1.782, -4.404], [0.0, 0.0, -3.147], [-1.259, 4.451, -3.147], [0.0, 3.561, -3.147], [-1.259, 0.89, -3.147], [-5.036, 0.0, -3.147], [-6.294, 4.451, -3.147], [-5.036, 3.561, -3.147], [-6.294, 0.89, -3.147], [-2.518, 0.0, -3.147], [-3.777, 4.451, -3.147], [-2.518, 3.561, -3.147], [-3.777, 0.89, -3.147], [-6.294, 1.78, -1.888], [0.0, 6.231, -1.888], [-6.294, 5.341, -1.888], [0.0, 2.67, -1.888], [-3.777, 1.78, -1.888], [-5.036, 6.231, -1.888], [-3.777, 5.341, -1.888], [-5.036, 2.67, -1.888], [-1.259, 1.78, -1.888], [-2.518, 6.231, -1.888], [-1.259, 5.341, -1.888], [-2.518, 2.67, -1.888], [-5.036, 3.561, -0.629], [-6.294, 0.89, -0.629], [-5.036, 0.0, -0.629], [-6.294, 4.451, -0.629], [-2.518, 3.561, -0.629], [-3.777, 0.89, -0.629], [-2.518, 0.0, -0.629], [-3.777, 4.451, -0.629], [0.0, 3.561, -0.629], [-1.259, 0.89, -0.629], [0.0, 0.0, -0.629], [-1.259, 4.451, -0.629], [-3.777, 5.341, 0.629], [-5.036, 2.67, 0.629], [-3.777, 1.78, 0.629], [-5.036, 6.231, 0.629], [-1.259, 5.341, 0.629], [-2.518, 2.67, 0.629], [-1.259, 1.78, 0.629], [-2.518, 6.231, 0.629], [-6.294, 5.341, 0.629], [-7.553, 2.67, 0.629], [-6.294, 1.78, 0.629], [-7.553, 6.231, 0.629], [-2.518, 0.0, 1.888], [-3.777, 4.451, 1.888], [-2.518, 3.561, 1.888], [-3.777, 0.89, 1.888], [0.0, 0.0, 1.888], [-1.259, 4.451, 1.888], [0.0, 3.561, 1.888], [-1.259, 0.89, 1.888], [-5.036, 0.0, 1.888], [-6.294, 4.451, 1.888], [-5.036, 3.561, 1.888], [-6.294, 0.89, 1.888], [-1.259, 1.78, 3.147], [-2.518, 6.231, 3.147], [-1.259, 5.341, 3.147], [-2.518, 2.67, 3.147], [-6.294, 1.78, 3.147], [-7.553, 6.231, 3.147], [-6.294, 5.341, 3.147], [-7.553, 2.67, 3.147], [-3.777, 1.78, 3.147], [-5.036, 6.231, 3.147], [-3.777, 5.341, 3.147], [-5.036, 2.67, 3.147], [-2.511, 3.576, 4.4], [-7.543, 3.55, 4.402], [-1.266, 0.889, 4.393], [-2.522, 0.006, 4.401], [-5.026, 3.566, 4.393], [-3.787, 0.892, 4.407], [-1.246, 4.449, 4.407], [-0.003, 0.002, 4.417], [-6.292, 4.451, 4.418], [-3.768, 4.46, 4.405], [-5.043, 0.002, 4.421], [-6.292, 0.884, 4.418], [-7.538, 2.612, 5.643], [-2.54, 2.698, 5.641], [-1.271, 1.81, 5.643], [-3.769, 5.364, 5.656], [-3.771, 1.79, 5.661], [-5.035, 2.667, 5.662], [-2.503, 6.225, 5.671], [-5.013, 6.232, 5.681], [-0.005, 6.224, 5.683], [-1.256, 5.337, 5.681], [-6.302, 5.368, 5.704], [-6.266, 1.762, 5.699], [-0.032, 3.486, 6.803], [-1.245, 0.928, 6.837], [-5.071, 3.574, 6.847], [-2.457, 0.046, 6.877], [-1.243, 4.375, 6.886], [-6.355, 4.386, 6.9], [-3.676, 0.929, 6.907], [-3.869, 4.518, 6.928], [-2.576, 3.558, 6.95], [-0.085, 0.007, 6.963], [-6.253, 0.776, 7.001], [-4.906, 7.046, 7.07], [-4.393, 5.697, 8.08], [-1.335, 7.05, 8.09], [-3.001, 2.554, 8.105], [-0.021, 4.279, 8.125], [-0.628, 2.052, 8.865], [-6.657, 6.333, 8.863], [-2.246, 4.912, 8.888], [-5.252, 3.484, 8.954], [-3.688, 0.599, 9.043], [-2.935, 2.727, 9.797], [-4.458, 5.605, 9.81], [-1.393, 7.052, 9.827], [-7.526, 4.196, 9.835], [-5.994, 1.334, 9.916], [-0.674, 5.611, 10.725], [-3.703, 4.194, 10.739], [-6.741, 2.734, 10.75], [-5.246, 7.046, 10.758], [-2.154, 1.333, 10.768], [-4.454, 2.049, 11.67], [-5.972, 4.892, 11.648], [-1.443, 3.473, 11.649], [-7.483, 0.616, 11.673], [-2.939, 6.319, 11.658], [-2.185, 1.333, 12.566], [-3.703, 4.187, 12.552], [-6.729, 2.761, 12.565], [-5.219, 7.027, 12.568], [-0.681, 5.601, 12.557], [-2.945, 2.756, 13.478], [-4.46, 5.608, 13.477], [-7.482, 4.182, 13.475], [-5.97, 1.334, 13.486], [-1.437, 7.028, 13.484], [-5.212, 3.471, 14.386], [-6.723, 6.317, 14.392], [-2.191, 4.894, 14.379], [-0.68, 2.043, 14.393], [-3.702, 0.621, 14.389], [-2.946, 2.755, 15.292], [-4.454, 5.606, 15.296], [-7.48, 4.182, 15.292], [-5.968, 1.334, 15.301], [-1.44, 7.027, 15.301], [-3.694, 4.181, 16.208], [-5.211, 7.035, 16.223], [-0.687, 5.607, 16.212], [-6.728, 2.754, 16.21], [-2.193, 1.327, 16.219], [-5.962, 4.897, 17.104], [-7.482, 0.619, 17.127], [-2.953, 6.319, 17.125], [-1.438, 3.462, 17.103], [-4.449, 2.046, 17.116]]}, "structure_relaxed_in_r2scan": {"lattice_angstrom": [[0.0, 7.121, 0.0], [-7.553, 0.0, 0.0], [2.281, -2.496, 31.365]], "species": ["B", "B", "B", "B", "B", "B", "B", "B", "B", "B", "Sc", "Sc", "Sc", "Sc", "Sc", "B", "B", "B", "B", "C", "B", "C", "C", "C", "C", "C", "C", "C", "C", "C", "C", "C", "C", "C", "C", "C", "C", "C", "C", "C", "C", "C", "C", "C", "C", "C", "C", "C", "C", "C", "C", "C", "C", "C", "C", "C", "C", "C", "C", "C", "C", "C", "C", "C", "C", "C", "C", "C", "C", "C", "C", "C", "C", "C", "C", "C", "C", "C", "C", "C", "C", "C", "C", "C", "C", "C", "C", "C", "C", "C", "C", "C", "C", "C", "C", "C", "C", "C", "C", "C", "C", "C", "C", "C", "C", "C", "C", "C", "C", "C", "C", "C", "C", "C", "C", "C", "C", "C", "C", "C", "C", "C", "C", "C", "C", "C", "C", "C", "C", "C", "C", "C", "C", "C", "C", "C", "C", "C", "C", "C", "C", "C", "C", "C", "C", "C", "C", "C", "C", "C", "C", "C", "C", "C", "C", "C", "C", "C", "C", "C", "C", "C", "C", "C", "C", "C", "C", "C", "C", "C", "C", "C", "C", "C", "C", "C", "C", "C", "C", "C", "C", "C", "C", "C", "C", "B", "C", "B", "B", "B", "B", "Sc", "Sc", "Sc", "Sc", "Sc", "B", "B", "B", "B", "B", "B", "B", "B", "B", "B", "Sc", "Sc", "Sc", "Sc", "Sc", "B", "B", "B", "B", "B", "B", "B", "B", "B", "B", "Sc", "Sc", "Sc", "Sc", "Sc", "B", "B", "B", "B", "B", "B", "B", "B", "B", "B", "Sc", "Sc", "Sc", "Sc", "Sc"], "cartesian_positions_angstrom": [[-6.017, 6.671, -13.307], [-1.516, 5.257, -13.316], [-3.027, 0.954, -13.327], [-7.542, 2.404, -13.269], [-4.522, 3.831, -13.288], [-2.275, 6.682, -12.48], [-3.804, 2.425, -12.385], [-5.219, 5.269, -12.367], [-0.741, 3.803, -12.339], [-6.805, 0.942, -12.333], [-7.539, 5.937, -11.557], [-1.574, 1.67, -11.498], [-6.061, 3.131, -11.44], [-2.916, 4.57, -11.423], [-4.461, 0.276, -11.447], [-3.828, 2.49, -10.655], [-6.824, 0.783, -10.633], [-5.153, 5.285, -10.603], [-0.66, 3.898, -10.6], [-1.141, 5.257, -9.578], [-2.483, 6.115, -9.499], [-3.878, 5.345, -9.484], [-6.364, 1.793, -9.466], [-0.087, 2.75, -9.433], [-7.453, 6.272, -9.425], [-2.565, 2.626, -9.411], [-5.013, 2.596, -9.419], [-6.246, 5.38, -9.38], [-1.28, 1.795, -9.376], [-5.036, 6.274, -9.361], [-3.795, 1.718, -9.327], [-2.498, 7.105, -8.209], [-2.528, 3.584, -8.218], [-3.792, 4.441, -8.212], [-1.242, 4.458, -8.196], [-5.039, 3.552, -8.207], [-6.289, 4.443, -8.185], [-1.259, 0.887, -8.183], [-7.551, 0.006, -8.175], [-0.005, 3.579, -8.162], [-3.764, 0.838, -8.157], [-5.049, 0.042, -8.16], [-6.316, 0.92, -8.164], [-2.519, 6.225, -6.937], [-3.781, 5.338, -6.939], [-2.519, 2.67, -6.934], [-1.266, 5.346, -6.938], [-5.038, 2.67, -6.928], [-3.776, 1.778, -6.919], [-0.003, 6.228, -6.922], [-0.0, 2.676, -6.914], [-1.257, 1.78, -6.917], [-6.293, 5.341, -6.918], [-5.041, 6.233, -6.92], [-6.3, 1.788, -6.914], [-2.519, 3.563, -5.676], [-3.778, 4.452, -5.669], [-1.262, 4.453, -5.671], [-2.519, 7.121, -5.67], [-6.297, 4.45, -5.664], [-7.558, 3.564, -5.661], [-5.035, 3.562, -5.669], [-1.261, 0.893, -5.66], [-5.038, -0.001, -5.661], [-0.001, 7.124, -5.666], [-3.777, 0.889, -5.664], [-6.295, 0.893, -5.657], [-3.776, 5.344, -4.407], [-1.259, 5.342, -4.408], [-6.297, 5.34, -4.405], [-0.002, 2.672, -4.404], [-2.516, 6.232, -4.41], [-5.033, 2.671, -4.408], [-5.038, 6.23, -4.404], [-1.262, 1.782, -4.403], [-2.521, 2.673, -4.41], [-3.776, 1.778, -4.406], [-0.002, 6.234, -4.409], [-6.294, 1.783, -4.402], [0.0, 0.0, -3.147], [-1.259, 4.451, -3.147], [0.0, 3.561, -3.147], [-1.259, 0.89, -3.147], [-5.036, 0.0, -3.147], [-6.294, 4.451, -3.147], [-5.036, 3.561, -3.147], [-6.294, 0.89, -3.147], [-2.518, 0.0, -3.147], [-3.777, 4.451, -3.147], [-2.518, 3.561, -3.147], [-3.777, 0.89, -3.147], [-6.294, 1.78, -1.888], [0.0, 6.231, -1.888], [-6.294, 5.341, -1.888], [0.0, 2.67, -1.888], [-3.777, 1.78, -1.888], [-5.036, 6.231, -1.888], [-3.777, 5.341, -1.888], [-5.036, 2.67, -1.888], [-1.259, 1.78, -1.888], [-2.518, 6.231, -1.888], [-1.259, 5.341, -1.888], [-2.518, 2.67, -1.888], [-5.036, 3.561, -0.629], [-6.294, 0.89, -0.629], [-5.036, 0.0, -0.629], [-6.294, 4.451, -0.629], [-2.518, 3.561, -0.629], [-3.777, 0.89, -0.629], [-2.518, 0.0, -0.629], [-3.777, 4.451, -0.629], [0.0, 3.561, -0.629], [-1.259, 0.89, -0.629], [0.0, 0.0, -0.629], [-1.259, 4.451, -0.629], [-3.777, 5.341, 0.629], [-5.036, 2.67, 0.629], [-3.777, 1.78, 0.629], [-5.036, 6.231, 0.629], [-1.259, 5.341, 0.629], [-2.518, 2.67, 0.629], [-1.259, 1.78, 0.629], [-2.518, 6.231, 0.629], [-6.294, 5.341, 0.629], [-7.553, 2.67, 0.629], [-6.294, 1.78, 0.629], [-7.553, 6.231, 0.629], [-2.518, 0.0, 1.888], [-3.777, 4.451, 1.888], [-2.518, 3.561, 1.888], [-3.777, 0.89, 1.888], [0.0, 0.0, 1.888], [-1.259, 4.451, 1.888], [0.0, 3.561, 1.888], [-1.259, 0.89, 1.888], [-5.036, 0.0, 1.888], [-6.294, 4.451, 1.888], [-5.036, 3.561, 1.888], [-6.294, 0.89, 1.888], [-1.259, 1.78, 3.147], [-2.518, 6.231, 3.147], [-1.259, 5.341, 3.147], [-2.518, 2.67, 3.147], [-6.294, 1.78, 3.147], [-7.553, 6.231, 3.147], [-6.294, 5.341, 3.147], [-7.553, 2.67, 3.147], [-3.777, 1.78, 3.147], [-5.036, 6.231, 3.147], [-3.777, 5.341, 3.147], [-5.036, 2.67, 3.147], [-2.524, 3.566, 4.402], [-7.548, 3.554, 4.402], [-1.269, 0.887, 4.399], [-2.519, -0.006, 4.404], [-5.03, 3.558, 4.401], [-3.777, 0.889, 4.405], [-1.259, 4.444, 4.407], [-0.006, -0.005, 4.424], [-6.292, 4.449, 4.41], [-3.776, 4.456, 4.399], [-5.037, 0.002, 4.417], [-6.291, 0.877, 4.413], [-7.542, 2.615, 5.641], [-2.54, 2.693, 5.649], [-1.271, 1.816, 5.641], [-3.783, 5.355, 5.647], [-3.778, 1.785, 5.66], [-5.041, 2.665, 5.665], [-2.515, 6.22, 5.672], [-5.018, 6.236, 5.677], [-0.014, 6.213, 5.693], [-1.265, 5.328, 5.685], [-6.301, 5.359, 5.696], [-6.277, 1.759, 5.686], [-0.018, 3.495, 6.81], [-1.258, 0.93, 6.844], [-5.057, 3.574, 6.857], [-2.468, 0.036, 6.865], [-1.235, 4.377, 6.901], [-6.342, 4.404, 6.892], [-3.674, 0.932, 6.91], [-3.862, 4.528, 6.918], [-2.586, 3.573, 6.949], [-0.1, 0.0, 6.964], [-6.26, 0.771, 6.978], [-4.916, 7.038, 7.06], [-4.431, 5.677, 8.082], [-1.368, 7.066, 8.088], [-3.045, 2.559, 8.113], [-0.045, 4.272, 8.134], [-0.68, 2.054, 8.931], [-6.687, 6.349, 8.906], [-2.275, 4.91, 8.923], [-5.341, 3.45, 8.977], [-3.755, 0.595, 9.044], [-3.022, 2.72, 9.815], [-4.506, 5.586, 9.818], [-1.433, 7.048, 9.851], [-7.57, 4.203, 9.865], [-6.04, 1.342, 9.962], [-0.73, 5.612, 10.77], [-3.755, 4.177, 10.748], [-6.796, 2.734, 10.807], [-5.292, 7.03, 10.797], [-2.218, 1.331, 10.792], [-4.499, 2.048, 11.694], [-6.015, 4.883, 11.691], [-1.502, 3.478, 11.666], [-7.536, 0.616, 11.694], [-2.984, 6.302, 11.677], [-2.242, 1.323, 12.6], [-3.754, 4.181, 12.592], [-6.777, 2.765, 12.6], [-5.265, 7.018, 12.605], [-0.734, 5.604, 12.591], [-2.991, 2.752, 13.507], [-4.506, 5.606, 13.511], [-7.533, 4.18, 13.512], [-6.01, 1.323, 13.519], [-1.483, 7.035, 13.509], [-5.26, 3.465, 14.413], [-6.771, 6.314, 14.432], [-2.241, 4.894, 14.42], [-0.726, 2.043, 14.423], [-3.752, 0.616, 14.429], [-2.991, 2.76, 15.333], [-4.498, 5.604, 15.335], [-7.53, 4.177, 15.332], [-6.009, 1.328, 15.336], [-1.488, 7.031, 15.34], [-3.747, 4.174, 16.244], [-5.261, 7.033, 16.254], [-0.734, 5.607, 16.246], [-6.77, 2.749, 16.244], [-2.24, 1.329, 16.26], [-6.002, 4.892, 17.156], [-7.522, 0.607, 17.16], [-3.006, 6.323, 17.172], [-1.493, 3.465, 17.154], [-4.494, 2.031, 17.17]]}}], "run_times": ["structure search with the learned potential PET-MAD, 2 runs (230 to 241 atoms): 1,076 to 1,545 s each on 16 vCPUs (AMD EPYC, Intel Xeon).", "r²SCAN relaxation in our DFT code, 2 runs (230 to 241 atoms): 353 to 399 s each on 16 vCPUs (AMD EPYC, Intel Xeon).", "r²SCAN single point in our DFT code (230 atoms): 315 s on 16 vCPUs (AMD EPYC).", "r²SCAN single point in our DFT code (241 atoms): 113 s on 16 vCPUs (AMD EPYC)."]}